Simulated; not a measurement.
{"formula": "Ba2SrSb2", "space_group": "P4/mbm", "property": "optical response and colour of a metal", "method": {"name": "r²SCAN+rVV10", "program": "dft", "known_error": "In our tests on 21 metals, its reflectance near 633 nm missed the measured one by 4 percentage points in the median, but by 19 to 28 in copper, TiN and AuAl₂, and in an earlier test by 38 in VN."}, "notes": ["The spectrum is that of independent particles, without local fields or spin–orbit coupling. The free electrons' damping isn't calculated, but taken as 0.1 eV. The transitions between bands are smeared by 0.1 eV, and their lifetimes, which would smooth peaks and dips, are left out.", "A reflectance is a flat surface's at normal incidence, and the colour is that of its mirror reflection in daylight. They and ε are means over polarisations. The film is free-standing and has that mean ε, and the sunlight is AM1.5G. The sphere is far smaller than the wavelength, and a value for a range is a mean over photon energy."], "caution": "Some of these results are doubtful; see the notes after them.", "values": {"unscreened_plasma_energy_of_free_electrons_eV": null, "polarisation_of_plasmon_and_onset": "none, as they are those of the mean ε", "lowest_plasmon_eV": null, "interband_onset_eV": null, "reflectance_percent": {"450 nm": 39, "550 nm": 36, "633 nm": 34, "650 nm": 32}, "permittivity_at_633_nm": {"ε1": 12, "ε2": 5.6}, "interband_ε2": {"0.5 eV": 8.9, "0.75 eV": 5.9, "1 eV": 4.0, "1.25 eV": 4.8, "1.5 eV": 4.3, "2 eV": 6.2, "3 eV": 11, "5 eV": 6.7}, "colour_CIELAB": {"L*": 66, "a*": 0, "b*": -4, "C*": 4}, "sunlight_absorbed_by_an_opaque_piece_percent": 67, "daylight_through_a_10_nm_film_percent": 42, "width_of_hyperbolic_range_eV": 0.0, "absorption_of_a_small_sphere_in_water_um2_per_um3": {"400 to 700 nm": 9.9, "700 to 1350 nm": 3.4}, "mean_interband_ε2_from_800_to_2500_nm": 5.2}, "structure": {"cell": {"a": 9.257, "c": 4.649}, "sites": [["Ba", "4g", 0.1319, 0.6319, 0], ["Sr", "2b", 0, 0, 0.5], ["Sb", "4h", 0.3282, 0.8282, 0.5]], "relaxed_in": "r²SCAN+rVV10", "starting_structure": "a calculated one from the Alexandria database"}, "ground_state": {"method": "r²SCAN+rVV10", "program": "dft", "energy_above_hull_meV_per_atom": 98, "magnetic_order": "none"}, "notes_on_the_results": {"notes": ["In this method it is a semimetal, whose few free carriers depend on how the Fermi level is smeared. Their plasma energy comes out about 0.7 eV (0.4 across c and 1.0 along c), which is too rough to count as a value, and the plasmon gets none either.", "Up to 8 eV, the mean ε₂ of the transitions between bands has local peaks of 12 at 3.3 eV and 8.8 at 4.6 eV. It is already over 1 at 0.3 eV, the lowest energy that is looked at, so no onset is given.", "At 633 nm, depending on the polarisation, it reflects 33% across c and 35% along c, a contrast of 3 points by the unrounded values.", "Between 0.5 and 5 eV, a small sphere of it in water absorbs with its most prominent peak at 3.99 eV, where its cross-section for each volume is 44 μm² per μm³ and ε is 1.2 + 5.2i for the polarisation that absorbs most. By 5 eV that cross-section has risen further, to 73. The sphere's plasmon needs ε₁ near −3.5 and a small ε₂.", "From 3.26 eV to 3.66 eV, ε₁ is negative for one polarisation and positive for another, and that is the widest of several such stretches. But to count as hyperbolic it has to be larger in size than ε₂ in both, and no such range is 0.05 eV wide. Within that stretch it comes nearest at 3.43 eV, where ε is 1.7 + 13i across c and −0.98 + 7.8i along c.", "The remaining notes are on the crystal's structure and ground state.", "Another structure of this formula, one from Alexandria in space group P2_1/c, lies 48 meV per atom below the crystal.", "The ground state's bands, in r²SCAN+rVV10, touch or overlap only slightly, and that functional can close a real gap."]}, "run_times": {"this_property": ["r²SCAN+rVV10 single point with independent-particle optics (10 atoms, 160 k-points, 80-point k-mesh for the optics, 194 bands, k·p interpolation between the k-points): 2.1 min on 4 vCPUs (Intel Xeon)."]}}